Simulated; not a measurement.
{"formula": "C6H7NO6S2", "space_group": "P-1", "property": "Bader charges", "method": {"name": "r²SCAN+rVV10, with Bader's analysis of the density", "program": "our DFT code", "known_error": "In our tests on over 100 crystals, our DFT code's and VASP's mean charges of an element differed by 0.01 e in the median, and by about 0.3 e at most, in perchlorates, where our DFT code's match a calculation with all the electrons."}, "notes": ["Sites are numbered by element in the order of the structure's list, and are given only where an element's atoms differ by 0.05 e or more.", "A Bader charge is not an oxidation state: in a salt it's usually smaller, and in an alloy it also counts how the atoms share the space.", "Our own script averages the atoms' charges, and gives any maximum of the density on a bond between two like atoms of a non-metal or metalloid to those atoms.", "The remaining notes are on the crystal's structure and ground state.", "In a crystal of molecules, the gap in r²SCAN+rVV10 was typically 35 to 45% narrower than by G₀W₀ in our tests."], "values": {"mean_charges_e": {"C": -0.06, "H": 0.34, "O": -1.23, "N": -0.61, "S": 2.96}, "charges_of_unlike_sites_e": {"C1": -0.19, "C2": 0.03, "C3": -0.2, "C4": -0.01, "C5": 0.03, "C6": -0.01, "H1": 0.12, "H2": 0.14, "H3": 0.1, "H4": 0.63, "H5": 0.14, "H6": 0.66, "H7": 0.63, "O1": -1.36, "O2": -1.34, "O3": -1.33, "O4": -1.35, "O5": -0.76, "O6": -1.21}, "mean_basin_volumes_Å3": {"C": 10.7, "H": 4.2, "O": 17.9, "N": 11.1, "S": 6.1}}, "structure": {"cell": {"a": 7.128, "b": 8.116, "c": 8.27, "alpha": 93.73, "beta": 107.46, "gamma": 92.96}, "sites": [["C", "2i", 0.1737, 0.2807, 0.4203], ["C", "2i", 0.199, 0.3234, 0.5906], ["C", "2i", 0.206, 0.3982, 0.3138], ["C", "2i", 0.2556, 0.4884, 0.6512], ["C", "2i", 0.2625, 0.5622, 0.3733], ["C", "2i", 0.2854, 0.6059, 0.5443], ["H", "2i", 0.177, 0.231, 0.6732], ["H", "2i", 0.2915, 0.6523, 0.2912], ["H", "2i", 0.279, 0.5242, 0.7846], ["H", "2i", 0.2895, 0.7775, 0.0224], ["H", "2i", 0.3304, 0.7329, 0.5946], ["H", "2i", 0.4253, -0.0129, 0.1696], ["H", "2i", 0.5105, 0.7707, 0.0363], ["O", "2i", 0.0335, 0.6822, 0.9978], ["O", "2i", 0.1169, 0.928, 0.7678], ["O", "2i", 0.1842, 0.9521, 0.4066], ["O", "2i", 0.3216, 0.3705, 0.037], ["O", "2i", 0.4049, 0.1, 0.2192], ["O", "2i", 0.4216, 0.806, 0.0982], ["N", "2i", 0.2004, 0.1099, 0.149], ["S", "2i", 0.0925, 0.0828, 0.312], ["S", "2i", 0.1684, 0.3134, 0.1036]], "relaxed_in": "r²SCAN+rVV10", "starting_structure": "a measured one from the Crystallography Open Database"}, "ground_state": {"method": "r²SCAN+rVV10", "program": "our DFT code", "energy_above_hull_meV_per_atom": 357, "magnetic_order": "none"}, "run_times": {"this_property": ["Our DFT code, r²SCAN+rVV10 single point with Bader charges (44 atoms, 96 k-points): 22 s on 16 vCPUs (AMD EPYC)."]}}